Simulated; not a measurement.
{"formula": "La2CuAg2", "space_group": "Amm2", "property": "electric field gradients and quadrupole couplings", "method": {"name": "r²SCAN", "program": "dft", "known_error": "In our tests on 74 crystals, 83 quadrupole couplings of various elements lay typically 10% from the measured ones, and within 25% four times in five, though small ones can be far off."}, "notes": ["The gradients are for atoms at rest. Vzz is the tensor's principal value of largest size. A coupling is the size of eQVzz/h, for the isotope's tabulated quadrupole moment Q (Stone, IAEA, INDC(NDS)-0833, 2021). A site's number counts its element's sites in the structure's order."], "caution": "Some of these results are doubtful; see the notes after them.", "structure": {"cell": {"a": 3.881, "b": 4.306, "c": 14.748}, "sites": [["La", "2a", 0, 0, 0], ["La", "2a", 0, 0, 0.2448], ["Cu", "2b", 0.5, 0, 0.427], ["Ag", "2b", 0.5, 0, 0.619], ["Ag", "2b", 0.5, 0, 0.8238]], "relaxed_in": "r²SCAN", "starting_structure": "a calculated one from the Alexandria database"}, "values": {"sites": {"La1": {"Vzz_1e21_V_per_m2": -4.84, "asymmetry": 0.87, "isotope": "139La", "quadrupole_coupling_size_MHz": 24.1, "highest_NQR_line_MHz": 4.75}, "La2": {"Vzz_1e21_V_per_m2": -5.38, "asymmetry": 0.67, "isotope": "139La", "quadrupole_coupling_size_MHz": 26.8, "highest_NQR_line_MHz": 5.47}, "Cu": {"Vzz_1e21_V_per_m2": 4.74, "asymmetry": 0.76, "Vzz_axis": "along a", "isotope": "63Cu", "quadrupole_coupling_size_MHz": 25.2, "highest_NQR_line_MHz": 13.8}, "Ag1": {"Vzz_1e21_V_per_m2": -8.48, "asymmetry": 0.32}, "Ag2": {"Vzz_1e21_V_per_m2": 9.8, "asymmetry": 0.44}}}, "ground_state": {"method": "r²SCAN", "program": "dft", "energy_above_hull_meV_per_atom": 33, "magnetic_order": "none"}, "notes_on_the_results": {"notes": ["By Löwdin's projections, Cu's d orbitals hold 9.73 electrons, and dxy + dx²−y² − (dxz + dyz)/2 − dz² is 0.00, with z along the axis of Vzz. These counts move charge from anions to cations, so they compare only between sites with like neighbours, and to about 0.03 electron. A positive imbalance makes Vzz more positive, but uneven p orbitals, which aren't counted, often outweigh it.", "At La1, La2, Ag1 and Ag2, a coarser mesh of k-points may change the gradient by up to a quarter, or by 0.04 × 10²¹ V/m² where it is small.", "Where the asymmetry is near 1, Vzz's sign and axis say little."]}, "run_times": {"this_property": ["r²SCAN single point with electric field gradients (5 atoms, 3,234 k-points): 30 s on 16 vCPUs (AMD EPYC).", "r²SCAN single point with electric field gradients (5 atoms, 1,500 k-points): 1.8 min on 4 vCPUs (Intel Xeon).", "r²SCAN single point (5 atoms, 792 k-points): 64 s on 4 vCPUs (Intel Xeon).", "Together these used 19 vCPU-minutes."]}}